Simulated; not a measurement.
{"formula": "Ba2Mg2Pd", "space_group": "C2/c", "property": "Bader charges", "method": {"name": "r²SCAN, with Bader's analysis of the density", "program": "our DFT code", "known_error": "In our tests on over 100 crystals, our DFT code's and VASP's mean charges of an element differed by 0.01 e in the median, and by about 0.3 e at most, in perchlorates, where our DFT code's match a calculation with all the electrons."}, "notes": ["A Bader charge is not an oxidation state: in a salt it's usually smaller, and in an alloy it also counts how the atoms share the space.", "Our own script averages the atoms' charges, and gives any maximum of the density on a bond between two like atoms of a non-metal or metalloid to those atoms.", "Electrons between the atoms, as in an electride, count as an atom's unless the density has a maximum there."], "structure": {"cell": {"a": 13.168, "b": 7.132, "c": 7.508, "beta": 109.4}, "sites": [["Ba", "8f", 0.154, 0.0832, 0.1245], ["Mg", "8f", 0.0888, 0.4031, 0.465], ["Pd", "4e", 0, 0.6986, 0.25]], "relaxed_in": "r²SCAN", "starting_structure": "a calculated one from the Alexandria database"}, "values": {"mean_charges_e": {"Ba": 0.94, "Mg": 0.42, "Pd": -2.71}, "mean_basin_volumes_Å3": {"Ba": 34.6, "Mg": 24.0, "Pd": 49.0}}, "ground_state": {"method": "r²SCAN", "program": "our DFT code", "energy_above_hull_meV_per_atom": 87, "magnetic_order": "none"}, "run_times": {"this_property": ["Our DFT code, r²SCAN single point with Bader charges (10 atoms, 280 k-points): 15 s on 16 vCPUs (AMD EPYC)."]}}